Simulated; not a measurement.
{"material": "amorphous B₇₃C₂₇ at 1.938 g/cm³", "family": "covalent amorphous films", "design": {"base": "B", "second": "C", "second_percent": 27, "third": null, "third_percent": 0, "fourth": null, "fourth_percent": 0, "packing": 72}, "nominal_atomic_percent": {"B": 73.0, "C": 27.0}, "method": "One cell of this glass, which learned potentials quenched from the melt and DFT then relaxed. One cell's values scatter about the glass's. Springs hindered gas molecules from forming while it was hot, and where there is Si they also hinder any O from bonding to C or H. The density is an input. So fast a quench leaves far more dangling bonds than a real film has, and the composition may really crystallise or unmix. VASP then calculated the cells in r²SCAN+rVV10 at one k-point, without spin. A cell counts as relaxed if no force is over 0.15 eV/Å. A learned potential proposes how the ions follow a strain or a field, and directions in which it slides are pinned. That can leave one cell's modulus a fifth too high. The moduli are Voigt's averages, an upper bound. Neighbours are counted within 0.4 Å of the sum of their covalent radii but not across four-membered rings, and their means are over the atoms other than hydrogen. The mean bond length averages each kind of bond's median, and leaves out bonds to hydrogen. The formation energy is from the elements' crystals and molecules, whose runs had their own cutoff and k-meshes, with no correction. The electrons' responses are plain r²SCAN's. The spectrum is of independent electrons on a finer mesh, with the empty bands raised by HSE06's shift. The index is at 633 nm, from ε∞ in a finite field, with that spectrum's dispersion. A defect's absorption can pull a cell's index below √ε∞.", "check_against_measurements": {"summary": "Against measurements on deposited films, at their measured densities, this method's mean error, and its root-mean-square error in a change, were: Young's modulus 15% high and 31% (9 cases, and 4 with no value); index 31% high and 76% (10 cases, and 7 with no value); dielectric constant κ 4% low and 23% (13 cases, and 1 with no value). Over amorphous materials of all sorts, they were 1% high and 2% for 50 bond lengths, and 1% high and 13% for 53 coordination numbers. The index did no better than predicting no change. No formation energy or thermal conductivity was compared.", "properties": {"Young's modulus": {"bar": "missed, with an error in a change of 31%, against a bar of 22% and 143% for predicting no change", "least_change_taken_as_resolved": "37%"}, "dielectric constant κ": {"bar": "missed, with an error in a change of 23%, against a bar of 15% and 40% for predicting no change", "least_change_taken_as_resolved": "27%"}, "mean bond length": {"bar": "missed, with an error in a change of 2.7% among films, against a bar of 2% and 22% for predicting no change", "least_change_taken_as_resolved": "4%"}, "mean coordination number": {"bar": "missed, with an error in a change of 13% (15% among films), against a bar of 10% and 69% for predicting no change", "least_change_taken_as_resolved": "17%"}}, "failed": {"refractive index": "an error in a change of 76%, against a bar of 3.5% and 18% for predicting no change"}}, "atoms_in_the_cell": {"B": 72, "C": 27}, "density_g_per_cm3": 1.938, "youngs_modulus_gpa": 195.827, "mean_coordination": 4.505, "mean_bond_length_angstrom": 1.698, "formation_energy_ev_per_atom": 0.415, "pressure_gpa": -4.127, "bulk_modulus_gpa": 123.218, "shear_modulus_gpa": 79.274, "hse06_gap_between_levels_at_gamma_ev": 1.001, "failures": ["It gave no response to a field. Its ε∞ was very uneven or far too large, as a level in the gap can make it, and is left out."], "structure_from_the_learned_potential": {"cubic_cell_side_angstrom": 9.812, "positions_angstrom": {"B": [[9.697, 0.938, 8.47], [3.587, 2.728, 6.806], [0.238, 5.367, 6.431], [5.059, 3.1, 7.56], [8.274, 4.009, 4.125], [1.293, 6.691, 6.755], [0.141, 5.857, 3.275], [8.803, 2.242, 7.322], [8.139, 6.659, 1.72], [8.839, 4.046, 6.62], [0.32, 3.948, 0.07], [3.246, 2.795, 3.918], [2.347, 7.899, 6.0], [6.96, 5.065, 3.686], [2.788, 0.992, 4.096], [4.948, 0.241, 2.688], [4.502, 5.437, 2.515], [7.99, 7.304, 9.622], [5.732, 0.077, 7.792], [6.649, 0.73, 0.425], [5.196, 5.345, 5.103], [6.313, 7.132, 1.78], [1.701, 9.534, 6.458], [0.101, 4.072, 5.239], [8.884, 2.695, 5.612], [7.126, 1.405, 2.999], [3.681, 7.239, 5.0], [2.93, 0.923, 8.697], [0.557, 7.551, 8.204], [7.506, 2.41, 8.636], [2.913, 3.464, 2.179], [0.387, 1.807, 4.898], [4.907, 0.603, 5.565], [0.791, 9.326, 8.053], [1.916, 8.132, 9.101], [5.755, 8.094, 6.122], [3.362, 3.6, 5.371], [2.367, 5.703, 0.582], [8.186, 2.285, 3.865], [8.956, 2.312, 0.144], [9.703, 0.364, 2.979], [8.85, 5.146, 7.859], [4.239, 3.965, 1.038], [0.83, 8.881, 2.381], [3.688, 7.809, 1.47], [3.386, 0.806, 1.314], [4.745, 3.113, 9.567], [0.643, 8.19, 6.568], [1.819, 3.476, 8.752], [5.714, 7.074, 3.541], [3.304, 2.628, 8.505], [2.635, 1.906, 2.478], [0.66, 5.804, 8.219], [9.554, 3.194, 2.767], [8.092, 0.808, 7.996], [5.091, 2.334, 5.753], [8.457, 7.402, 6.761], [2.168, 0.22, 2.447], [1.213, 7.746, 3.66], [8.811, 6.739, 8.366], [4.098, 1.417, 9.697], [8.639, 7.504, 3.286], [0.388, 2.569, 8.538], [4.035, 2.337, 1.4], [1.042, 7.438, 1.556], [4.841, 3.445, 4.387], [8.733, 3.562, 8.471], [3.349, 8.849, 6.979], [7.608, 9.188, 1.802], [4.847, 4.1, 6.228], [3.338, 9.111, 3.612], [2.544, 2.196, 5.542]], "C": [[5.169, 6.984, 5.081], [4.858, 6.935, 2.158], [4.814, 9.255, 6.706], [0.034, 4.398, 3.74], [9.627, 6.482, 1.857], [9.796, 7.064, 4.28], [9.623, 6.973, 5.769], [4.402, 0.307, 4.141], [2.432, 7.295, 0.597], [8.853, 9.028, 2.688], [2.604, 7.859, 4.269], [5.947, 2.455, 8.68], [2.44, 9.436, 8.162], [7.204, 9.558, 7.377], [9.473, 3.255, 1.221], [7.235, 8.366, 6.676], [5.51, 0.918, 9.116], [5.448, 4.657, 3.595], [3.231, 4.921, 1.744], [3.698, 9.262, 1.984], [9.715, 1.763, 3.437], [1.477, 4.91, 9.331], [7.26, 7.942, 0.859], [7.228, 6.609, 3.139], [6.436, 0.531, 2.028], [8.046, 1.115, 9.55], [1.656, 0.982, 5.43]]}}, "structure_relaxed_by_dft": {"cubic_cell_side_angstrom": 9.812, "positions_angstrom": {"B": [[9.681, 0.87, 8.529], [3.615, 3.018, 6.945], [0.246, 5.316, 6.522], [5.356, 2.807, 7.223], [8.258, 3.967, 4.065], [1.228, 6.66, 6.69], [0.097, 5.866, 3.345], [8.794, 2.194, 7.321], [8.214, 6.688, 1.71], [8.997, 3.96, 6.725], [0.335, 3.88, 0.057], [3.133, 2.829, 3.92], [2.333, 7.9, 6.026], [6.961, 5.043, 3.661], [2.824, 1.014, 4.081], [4.96, 0.208, 2.682], [4.491, 5.514, 2.55], [7.935, 7.267, 9.555], [5.707, 0.088, 7.794], [6.683, 0.708, 0.426], [5.265, 5.411, 5.132], [6.286, 7.092, 1.804], [1.722, 9.561, 6.541], [0.093, 4.059, 5.255], [8.905, 2.68, 5.612], [7.183, 1.348, 3.03], [3.669, 7.323, 5.068], [2.771, 0.893, 9.062], [0.573, 7.517, 8.222], [7.497, 2.398, 8.659], [3.015, 3.487, 2.199], [0.417, 1.769, 4.936], [4.91, 0.673, 5.509], [0.757, 9.273, 8.078], [1.914, 8.087, 9.096], [5.722, 8.146, 6.128], [3.319, 3.595, 5.395], [2.375, 5.693, 0.562], [8.213, 2.257, 3.901], [8.968, 2.296, 0.168], [9.674, 0.367, 3.009], [8.847, 5.097, 7.876], [4.115, 4.016, 0.873], [0.81, 8.869, 2.355], [3.645, 7.838, 1.467], [3.145, 0.765, 1.088], [4.737, 3.111, 9.548], [0.641, 8.195, 6.61], [1.803, 3.412, 8.787], [5.703, 7.061, 3.531], [3.248, 2.529, 8.602], [2.693, 1.926, 2.442], [0.652, 5.78, 8.247], [9.623, 3.18, 2.781], [8.083, 0.808, 7.964], [5.394, 2.403, 5.621], [8.399, 7.416, 6.74], [2.135, 0.226, 2.39], [1.198, 7.851, 3.726], [8.744, 6.723, 8.303], [4.185, 1.463, 9.682], [8.636, 7.55, 3.261], [0.374, 2.511, 8.571], [3.97, 2.333, 1.35], [1.029, 7.482, 1.469], [4.786, 3.466, 4.378], [8.741, 3.532, 8.548], [3.335, 8.901, 7.008], [7.623, 9.165, 1.721], [4.875, 4.042, 6.125], [3.356, 9.139, 3.578], [2.54, 2.219, 5.561]], "C": [[5.172, 7.015, 5.087], [4.826, 7.006, 2.156], [4.772, 9.369, 6.668], [0.023, 4.412, 3.768], [9.664, 6.478, 1.892], [9.78, 7.099, 4.298], [9.569, 7.077, 5.785], [4.397, 0.369, 4.101], [2.435, 7.279, 0.607], [8.834, 9.05, 2.653], [2.607, 7.907, 4.264], [5.921, 2.441, 8.639], [2.421, 9.448, 8.234], [7.155, 9.592, 7.349], [9.526, 3.219, 1.235], [7.182, 8.373, 6.672], [5.528, 0.85, 9.148], [5.412, 4.712, 3.611], [3.263, 4.964, 1.731], [3.682, 9.313, 1.921], [9.78, 1.759, 3.463], [1.486, 4.896, 9.326], [7.276, 7.833, 0.88], [7.217, 6.569, 3.103], [6.451, 0.486, 2.041], [8.087, 1.067, 9.552], [1.712, 0.975, 5.487]]}}, "run_times": ["melt and quenches on learned NEPs in LAMMPS, and an anneal on PET-MAD-S 1.6, 6 runs (99 to 101 atoms): 3,958 to 4,225 s each on 4 vCPUs (Intel Xeon).", "r²SCAN+rVV10 relaxation in VASP, 6 runs (99 to 101 atoms): 392 to 962 s each on 16 vCPUs (AMD EPYC, Intel Xeon).", "r²SCAN response to a field in VASP, 2 runs (99 atoms): 570 to 698 s each on 16 vCPUs (Intel Xeon).", "r²SCAN response to a field in VASP (again, by damped steps, as the Born charges had missed their sum rule) (99 atoms): 1,483 s on 16 vCPUs (Intel Xeon).", "r²SCAN+rVV10 force constants in VASP, 2 runs (99 atoms): 543 to 643 s each on 16 vCPUs (AMD EPYC).", "r²SCAN+rVV10 elastic constants in VASP, 6 runs (99 to 101 atoms): 712 to 1,481 s each on 16 vCPUs (AMD EPYC, Intel Xeon).", "HSE06 levels in VASP, 4 runs (99 to 101 atoms): 53 to 122 s each on 16 vCPUs (AMD EPYC).", "r²SCAN optical spectrum in VASP, 4 runs (99 to 101 atoms): 155 to 268 s each on 16 vCPUs (AMD EPYC, Intel Xeon).", "r²SCAN response to a field in VASP, with no result, 2 runs: 31 to 45 s each on 16 vCPUs (AMD EPYC)."]}